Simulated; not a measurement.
{"formula": "InIrO4", "space_group": "I4_1md", "property": "Bader charges", "method": {"name": "r²SCAN, with Bader's analysis of the density", "program": "our DFT code", "known_error": "In our tests on over 100 crystals, our DFT code's and VASP's mean charges of an element differed by 0.01 e in the median, and by about 0.3 e at most, in perchlorates, where our DFT code's match a calculation with all the electrons."}, "notes": ["A Bader charge is not an oxidation state: in a salt it's usually smaller, and in an alloy it also counts how the atoms share the space.", "Our own script averages the atoms' charges, and gives any maximum of the density on a bond between two like atoms of a non-metal or metalloid to those atoms.", "Electrons between the atoms, as in an electride, count as an atom's unless the density has a maximum there.", "The values leave out spin–orbit coupling.", "The remaining notes are on the crystal's structure and ground state.", "Without a U, r²SCAN can turn an insulating oxide or halide with moments into a metal.", "The magnetic orders were compared without spin–orbit coupling, which is strong on Ir, and can change which is lowest.", "r²SCAN can give a metal moments that are too large, or that the real one lacks, and can choose the wrong order."], "caution": "The crystal's structure or ground state is in some doubt; see the notes after the results.", "values": {"mean_charges_e": {"In": 2.02, "Ir": 2.07, "O": -1.02}, "mean_basin_volumes_Å3": {"In": 11.4, "Ir": 11.7, "O": 11.9}}, "structure": {"cell": {"a": 6.583, "c": 6.524}, "sites": [["In", "4a", 0, 0, 0], ["Ir", "4a", 0, 0, 0.4911], ["O", "8b", 0, 0.1869, 0.2666], ["O", "8b", 0, 0.1999, 0.7312]], "relaxed_in": "r²SCAN", "starting_structure": "a calculated one from the Alexandria database"}, "ground_state": {"method": "r²SCAN", "program": "our DFT code", "energy_above_hull_meV_per_atom": 65, "magnetic_order": "antiferromagnetic"}, "notes_on_the_results": {"notes": ["The remaining notes are on the crystal's structure and ground state.", "Another structure of this formula, one from OQMD in space group P2_1/c, lies 40 meV per atom below the crystal.", "Spin–orbit coupling takes the ground state's density of states at the Fermi level from 0.06 to 0.08 per eV per atom.", "By the formula's charges, its Ir has four 5d electrons, and in an octahedron spin–orbit coupling usually leaves such an ion with no moment (J = 0). So the real crystal may well have no moments on Ir, and no order of them. In our tests K₂OsBr₆ and Ba₂YIrO₆ kept their moments even with the coupling, though both are really non-magnetic (Warzanowski et al., doi:10.1103/PhysRevB.108.125120, 2023; and Hammerath et al., arXiv:1707.06027, 2017)."]}, "run_times": {"this_property": ["Our DFT code, r²SCAN single point with Bader charges (12 atoms, 9×9×9 k-mesh, spin-polarised): 42 s on 16 vCPUs (AMD EPYC)."]}}